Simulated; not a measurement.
{"formula": "SbPS4", "space_group": "P-1", "property": "point defect", "of": {"defect": "Co on Sb's site", "site": ["Sb", "2i", 0.4142, 0.4834, 0.8418]}, "method": {"name": "HSE06 supercell at one k-point, with the atoms held where r²SCAN+rVV10 left them after a search in PBEsol, and corrected for its size", "program": "VASP 6.6.1, with our DFT code for the band gap and the permittivities, and pydefect 0.10.1 for the correction", "known_error": "Twelve levels of V to Ni in five semiconductors, none an oxide or halide, lay 0.2 eV too near the valence band on average and up to 0.75."}, "notes": ["An electron that might trap itself beside it wasn't sought.", "The remaining notes are on the crystal's structure and ground state.", "The gap in r²SCAN+rVV10 is typically 20 to 30% too narrow, by our tests."], "caution": "Some of these results are doubtful; see the notes after them.", "values": {"stable_charges": null, "transition_levels": null}, "structure": {"cell": {"a": 6.322, "b": 13.014, "c": 22.477, "alpha": 89.91, "beta": 90.07, "gamma": 93.39}, "sites": [["Sb", "2i", 0.085, 0.4965, 0.3203], ["Sb", "2i", 0.1194, 0.773, 0.0878], ["Sb", "2i", 0.1436, 0.9837, 0.342], ["Sb", "2i", 0.3522, 0.9945, 0.8212], ["Sb", "2i", 0.385, 0.2706, 0.5869], ["Sb", "2i", 0.4142, 0.4834, 0.8418], ["P", "2i", 0.066, 0.4323, 0.1751], ["P", "2i", 0.114, 0.7965, 0.4467], ["P", "2i", 0.1411, 0.023, 0.1287], ["P", "2i", 0.3572, 0.9337, 0.6752], ["P", "2i", 0.3999, 0.2946, 0.9451], ["P", "2i", 0.4267, 0.5197, 0.6295], ["S", "2i", 0.0066, 0.5787, 0.1997], ["S", "2i", 0.0317, 0.76, 0.3612], ["S", "2i", 0.0502, 0.9126, 0.1895], ["S", "2i", 0.1194, 0.9032, 0.8997], ["S", "2i", 0.1548, 0.1983, 0.5022], ["S", "2i", 0.1578, 0.9253, 0.6037], ["S", "2i", 0.189, 0.1911, 0.9845], ["S", "2i", 0.2133, 0.6468, 0.8476], ["S", "2i", 0.2424, 0.6308, 0.6615], ["S", "2i", 0.1953, 0.8671, 0.7469], ["S", "2i", 0.2645, 0.4458, 0.5601], ["S", "2i", 0.2671, 0.4364, 0.943], ["S", "2i", 0.211, 0.3665, 0.2474], ["S", "2i", 0.282, 0.938, 0.4431], ["S", "2i", 0.2838, 0.9471, 0.0599], ["S", "2i", 0.2626, 0.424, 0.1036], ["S", "2i", 0.301, 0.6949, 0.4873], ["S", "2i", 0.2962, 0.4068, 0.3998], ["S", "2i", 0.3539, 0.1345, 0.1595], ["S", "2i", 0.3331, 0.7017, 0.0025], ["S", "2i", 0.3852, 0.1469, 0.348], ["S", "2i", 0.4526, 0.0795, 0.7004], ["S", "2i", 0.4726, 0.2599, 0.8594], ["S", "2i", 0.4906, 0.409, 0.6901]], "relaxed_in": "r²SCAN+rVV10", "starting_structure": "a measured one from the Crystallography Open Database"}, "ground_state": {"method": "r²SCAN+rVV10", "program": "our DFT code", "energy_above_hull_meV_per_atom": 0, "magnetic_order": "none"}, "notes_on_the_results": {"notes": ["Charges from +2 to −2 were calculated, in a supercell of 144 atoms whose images lie 12.6 Å apart. There, at one mean-value k-point, away from Γ, VASP relaxed 28 defect structures with PBEsol, and then, with r²SCAN+rVV10, the best at each charge that the defect held. A relaxation stops, often at its first step in the second functional, once it is predicted to gain under 4 meV more in the first or 8 meV in the second, and that gain is counted. One that runs out of steps may have up to 50 meV left. The size correction (after Kumagai and Oba) uses a static permittivity of 7 to 22 by axis. Of three sites it is on the one that is lowest at a charge of 0, by 0.01 and 0.02 eV in PBEsol. Its other charges were started only there, and on another site its levels may differ. Of the six sites that Sb has, only three were calculated.", "VASP then ran HSE06 on five of the defect's structures and on the perfect cell, with the atoms held. Those are the states that were stable in r²SCAN or might become so, with any other spin that lay lowest in PBEsol but that neither of the two could hold, and the hybrid hasn't tested any other charge. The valence-band top is the perfect cell's highest level, moved by r²SCAN's step from its k-point to the true top, and the gap of 2.7 eV is HSE06's by our DFT code. These values leave out spin–orbit coupling, which narrows the ground state's gap by 0.04 eV.", "Its levels in HSE06 aren't settled, since the study in r²SCAN, with self-interaction taken out, traps a hole on it, and the hybrid binds it less than that study does, and by under 0.6 eV if at all, on a structure from that study.", "Counting from the valence-band top, the study from r²SCAN+rVV10's energies, in the same gap, has (+1/0) at 0.35 eV; (0/−1) at 1.18 eV. That study's energy at a charge of +1 isn't plain r²SCAN's, whose self-interaction tends to spread a carrier. The trapped hole's energy is taken from its orbital, as calculated in the same structure without that carrier. Not all of that study's levels are settled.", "These further numbers aren't settled. By HSE06's own states, at +1, 0, −1 and −2, (+1/0) lies 0.00 eV above the valence-band top, and (0/−1) lies 0.51 eV above the valence-band top."]}, "run_times": {"this_property": ["Our DFT code, r²SCAN single point, 2 runs (72 atoms): 3 s (6 k-points) and 3 s (24 k-points) on one H100 GPU.", "Our DFT code, r²SCAN single point with band energies, 3 runs (72 atoms, 6 k-points): from 24 s (bands at 14 k-points) to 55 s (bands at 32 k-points) on 16 vCPUs (AMD EPYC), summing to 2.2 min.", "Our DFT code, r²SCAN single point with band energies (72 atoms, 12 k-points, bands at 4 k-points): 4 s on one H100 GPU.", "Our DFT code, HSE06 single point (72 atoms, 4 k-points): 5.5 min on 32 vCPUs (AMD EPYC).", "Our DFT code, r²SCAN DFPT Γ-point phonons, permittivity and Born charges with their ground state (72 atoms, 8 k-points, further k-points of its own for the field's response): 53 min on 16 vCPUs (Intel Xeon).", "pydefect, finite-size charge corrections, 39 runs: 2 to 6 s each on 4 vCPUs, summing to 2.4 min.", "Its runs, timed or not, include those on the perfect crystal, and the semilocal search for the defect's structures."]}}